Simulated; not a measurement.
{"formula": "Cs2MoO4", "space_group": "Pnma", "property": "orbital make-up of the electronic states", "method": {"name": "r²SCAN, with Löwdin's projections of the states", "program": "our DFT code", "known_error": "In our tests on 61 crystals, our DFT code and VASP agreed within 0.05 eV on a centre and 1 point on a share nine times in ten, but another choice of orbitals often changes a share by 10 to 60% of itself, and typically moves a centre by 0.1 eV, or by 0.3 for an early metal's d and 0.7 for a metal's p."}, "notes": ["Our DFT code projects the states on free atoms' orbitals, made orthogonal by Löwdin's method, and our own script averages over energy, so counts and shares are approximate.", "A shell's centre is the mean energy of the middle 80% of its filled states, over all its element's atoms, and its marks are the means around their 10% and 90% points. Its count includes its share of the bonds, so a formally empty shell has one too.", "What a shell has below the lowest energy that is counted, as in the 2s bands of N, O and F, is left out, so its count can be short.", "Energies are from the valence-band top, and states are counted down to −12 eV, or −17 for Cs 5p. A shell may have gaps between its marks, so its centre is a mean and needn't be a level. Weight in a distant band can pull a mark far out, and the centre too.", "The shares of the highest filled and the lowest empty state are means over any states that are degenerate with them. Those within 0.3 eV can differ, since a flatter band nearby can outweigh that state.", "The rest of the states lies in shells that aren't named, such as most elements' outer s, or in no orbital, as between the atoms. Most metals' empty p shells aren't projected on, so their neighbours' counts and shares take in part of that weight.", "The empty d shell of Cs isn't projected on, so the other atoms' shares take in part of that weight.", "These states are calculated without spin–orbit coupling, which would split Cs 5p.", "The remaining notes are on the crystal's structure and ground state.", "In a wide-gap oxide of Ti, V, Nb, Ta, Mo or W, the gap in r²SCAN is typically 0 to 15% below the measured edge of absorption, by our tests."], "structure": {"cell": {"a": 8.543, "b": 6.539, "c": 11.626}, "sites": [["Cs", "4c", 0.0101, 0.25, 0.2058], ["Cs", "4c", 0.3299, 0.25, 0.9152], ["Mo", "4c", 0.2745, 0.25, 0.5785], ["O", "4c", 0.206, 0.25, 0.4344], ["O", "4c", 0.4811, 0.25, 0.5811], ["O", "8d", 0.2028, 0.0281, 0.6482]], "relaxed_in": "r²SCAN", "starting_structure": "a calculated one from the Materials Project"}, "values": {"filled_shells": {"Cs 5p": {"electrons_per_atom": 5.9, "centre_eV": -5.84, "lower_mark_eV": -6.3, "upper_mark_eV": -4.9}, "Mo 4d": {"electrons_per_atom": 3.5, "centre_eV": -2.8, "lower_mark_eV": -3.4, "upper_mark_eV": -2.6}, "O 2p": {"electrons_per_atom": 4.9, "centre_eV": -1.15, "lower_mark_eV": -2.9, "upper_mark_eV": -0.1}}, "shares_within_0.3_eV_of_the_valence_band_top_percent": {"O 2p": 98, "the rest": 2}, "shares_within_0.3_eV_of_the_conduction_band_bottom_percent": {"Mo 4d": 53, "O 2p": 37, "the rest": 10}, "shares_of_the_highest_filled_state_percent": {"O 2p": 98, "the rest": 2}, "shares_of_the_lowest_empty_state_percent": {"Mo 4d": 50, "O 2p": 33, "the rest": 17}}, "ground_state": {"method": "r²SCAN", "program": "our DFT code", "energy_above_hull_meV_per_atom": 0, "magnetic_order": "none"}, "notes_on_the_results": {"notes": ["The highest energy at which Cs 5p holds most of the states is −5.28 eV, and the next band begins 2.15 eV above that."]}, "run_times": {"this_property": ["Our DFT code, r²SCAN single point with density of states (28 atoms, 36 k-points, 315-point k-mesh for the density of states): 47 s on 16 vCPUs (AMD EPYC)."]}}